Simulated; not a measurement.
{"formula": "CsYSiO4", "space_group": "P2_1/m", "property": "electric field gradients and quadrupole couplings", "method": {"name": "r²SCAN", "program": "dft", "known_error": "In our tests on 74 crystals, 83 quadrupole couplings of various elements lay typically 10% from the measured ones, and within 25% four times in five, though small ones can be far off."}, "notes": ["The gradients are for atoms at rest. Vzz is the tensor's principal value of largest size. A coupling is the size of eQVzz/h, for the isotope's tabulated quadrupole moment Q (Stone, IAEA, INDC(NDS)-0833, 2021). A site's number counts its element's sites in the structure's order.", "The remaining notes are on the crystal's structure and ground state.", "The gap in r²SCAN is typically 20 to 30% too narrow, by our tests."], "caution": "Some of these results are doubtful; see the notes after them.", "values": {"sites": {"Cs": {"Vzz_1e21_V_per_m2": 10.1, "asymmetry": 0.9, "isotope": "133Cs", "quadrupole_coupling_size_MHz": 0.839, "highest_NQR_line_MHz": 0.164}, "Y": {"Vzz_1e21_V_per_m2": 7.01, "asymmetry": 0.57}, "Si": {"Vzz_1e21_V_per_m2": -2.08, "asymmetry": 0.57}, "O1": {"Vzz_1e21_V_per_m2": 3.87, "asymmetry": 0.35, "Vzz_axis": "at 16° to its shortest bond (to Si)", "isotope": "17O", "quadrupole_coupling_size_MHz": 2.4, "highest_NQR_line_MHz": 0.703}, "O2": {"Vzz_1e21_V_per_m2": 2.56, "asymmetry": 0.32, "Vzz_axis": "towards a neighbouring Si", "isotope": "17O", "quadrupole_coupling_size_MHz": 1.58, "highest_NQR_line_MHz": 0.466}, "O3": {"Vzz_1e21_V_per_m2": 3.38, "asymmetry": 0.11, "Vzz_axis": "at 14° to its shortest bond (to Si)", "isotope": "17O", "quadrupole_coupling_size_MHz": 2.09, "highest_NQR_line_MHz": 0.627}}}, "structure": {"cell": {"a": 5.566, "b": 5.696, "c": 8.023, "beta": 108.67}, "sites": [["Cs", "2e", 0.2002, 0.25, 0.4323], ["Y", "2e", 0.2809, 0.25, 0.961], ["Si", "2e", 0.736, 0.25, 0.8511], ["O", "2e", 0.9106, 0.25, 0.7239], ["O", "2e", 0.9347, 0.25, 0.0512], ["O", "4f", 0.4584, 0.5266, 0.1677]], "relaxed_in": "r²SCAN", "starting_structure": "a calculated one from the Alexandria database"}, "ground_state": {"method": "r²SCAN", "program": "dft", "energy_above_hull_meV_per_atom": 27, "magnetic_order": "none"}, "notes_on_the_results": {"notes": ["By Löwdin's projections, O1's p orbital along the axis of Vzz holds 1.64 electrons, and the two across it 1.73 each on average; O2's p orbital along the axis of Vzz holds 1.64 electrons, and the two across it 1.73 each on average; O3's p orbital along the axis of Vzz holds 1.65 electrons, and the two across it 1.72 each on average. These counts move charge from anions to cations, so they compare only between sites with like neighbours, and to about 0.03 electron. In our tests an imbalance of under 0.2 electron followed the gradient poorly.", "Where the asymmetry is near 1, Vzz's sign and axis say little."]}, "run_times": {"this_property": ["r²SCAN single point with electric field gradients (14 atoms, 180 k-points): 12 s on 16 vCPUs (Intel Xeon).", "r²SCAN single point (14 atoms, 180 k-points): 14 s on 16 vCPUs (Intel Xeon).", "Together these used 6.9 vCPU-minutes."]}}